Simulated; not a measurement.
{"material": "amorphous SiO₂/largely crystalline HfO₂ with an oxide layer of 75% Ce and 25% Ga", "family": "dipole layers between amorphous silica and largely crystalline hafnia", "design": {"dopant": "Ce", "codopant": "Ga", "share": 25}, "added_cations_1e14_per_cm2": {"Ce": 5.44, "Ga": 1.81}, "method": "Learned potentials made this structure. NEP89 quenched the two films, and PET-MAD relaxed them, and then, with every mass set to 25 u, melted the middle of the stack at 5000 K, held it at 3200 K for 4.5 ps, cooled it to 1400 K in 9 ps and then to 100 K, and relaxed it. r²SCAN at 500 eV (PAW, Γ point, dipole correction) then relaxed it for up to 12 steps, towards 0.12 eV/Å. Atoms tagged 0 stayed where the potentials put them, and those tagged 2 moved as one body. The undoped stacks' and crystalline oxides' values were calculated beforehand in the DFT code, with the same PAW files. A threshold shift is the vacuum step of a blank, which is the same stack with a layer of HfO₂, less this stack's.", "check_against_measurements": "This method missed its check: for six elements, differences between mean shifts were 0.32 V off, where 0.25 was allowed and predicting no change gives 0.44. That supports a large change's direction, and not its size. The other quantities are unchecked. No measured shift was compared for Ce. No measured shift was compared for Ga.", "limits": "There is no silicon channel, gate metal or fixed charge, and the layer was put at the interface by hand. The potentials have no explicit long-range electrostatics. PET-MAD's energies favour large dipoles more than r²SCAN's do, so it probably exaggerates differences between layers. The slab's free faces can set its gap. The melt's height is fixed by an assumed volume for each oxide, which the added thickness mostly repeats.", "note": "This is one small glass. Its step scatters from glass to glass by 0.6 to 1.2 V, depending on the layer, so only the mean of many is a prediction. A state's shares are as the DFT code divides it among the atoms, and another division would give other shares.", "zero_of_the_shifts": "The blank only adds HfO₂ to HfO₂, which should shift nothing, yet its vacuum step lies 0.26 ± 0.05 V from that of the stack with no layer, for an unknown cause. So the zero of these shifts is unsure by about that much, and those from the blank were mostly more negative than the measured ones.", "threshold_shift_of_all_cells_V": {"mean": -0.463, "standard_error": 0.065, "cells": 123, "mean_from_the_stack_with_no_layer": -0.201}, "r2SCAN": {"vacuum_step_hafnia_less_silica_eV": -1.406, "slab_gap_eV": 1.376, "highest_filled_state_shares": {"O": 0.95, "Si": 0.0, "Hf": 0.05, "Ce": 0.0, "Ga": 0.0}, "lowest_empty_state_shares": {"O": 0.04, "Si": 0.0, "Hf": 0.0, "Ce": 0.96, "Ga": 0.0}, "threshold_shift_V": -0.538, "largest_force_left_eV_per_angstrom": 0.108, "dopants": {"Ce": {"effective_coordination_number": 4.54, "oxygen_bond_angstrom": 2.221, "share_of_its_oxygens_on_Si": 0.33, "share_of_its_oxygens_on_Hf": 0.48}, "Ga": {"effective_coordination_number": 4.32, "oxygen_bond_angstrom": 1.905, "share_of_its_oxygens_on_Si": 0.67, "share_of_its_oxygens_on_Hf": 0.11}}, "Si_O_Si_bridges": 42, "oxygens_on_one_Si": 12, "O_O_bonds": 0}, "structure_from_the_learned_potentials": {"cell_angstrom": [10.5, 10.5, 29.0], "elements": "O O O O O Si Si O Si Si Si Si O O O O O O Si O O O Si O Si Si O Si Si O O O O O O Si O O O O Si O O O O Si Si Si O O O Si Si Si O O O O O O O Si O O O Si O O Si Si O O Hf Hf O Hf Hf O Hf O O O O O Hf O O O O Hf O O Hf Hf Hf Hf Hf O Hf O O Hf Hf O O O O O O O O Hf O O Hf O Hf O O O O O Hf O O Hf O O O O O Hf O O O O Hf O Hf O O O Hf O Ce O Ce O Ce O Ce O O Ce O Ga Ga O O O Ce O O O O O O", "tags": "11100010101011010011110001001100010111001110101101010011110111000111000021212112221112111112212111112221211122222222222121111112212221112112122211111111111111111111111", "positions_angstrom": [[7.868, 10.393, 10.295], [1.437, 7.604, 9.791], [8.854, 8.625, 12.11], [3.056, 2.138, 5.122], [9.836, 2.84, 7.415], [6.588, 8.017, 8.372], [9.073, 7.027, 11.996], [6.633, 6.939, 7.168], [2.804, 8.216, 9.18], [5.746, 5.693, 6.68], [5.075, 3.755, 11.058], [9.728, 3.36, 5.861], [10.246, 9.606, 9.866], [4.085, 0.611, 12.798], [7.892, 8.933, 8.217], [1.806, 0.158, 11.374], [4.562, 0.267, 6.29], [6.863, 2.815, 7.355], [6.232, 6.649, 11.212], [5.332, 1.005, 16.758], [6.034, 3.163, 12.206], [6.538, 7.43, 9.856], [1.737, 2.535, 5.956], [1.404, 1.349, 7.032], [3.181, 6.99, 6.535], [0.593, 6.208, 9.874], [0.522, 5.616, 8.364], [4.098, 9.515, 7.156], [8.343, 10.173, 11.874], [1.657, 0.312, 14.022], [2.936, 9.624, 8.308], [5.341, 8.984, 8.045], [10.031, 4.957, 5.986], [9.73, 0.605, 11.917], [1.696, 6.51, 6.134], [0.346, 0.385, 10.725], [3.763, 8.406, 10.46], [3.052, 6.344, 11.998], [3.284, 7.019, 8.17], [5.412, 4.876, 8.041], [2.625, 10.449, 12.782], [0.474, 1.578, 9.587], [5.488, 5.3, 10.83], [1.871, 3.975, 6.724], [6.038, 1.962, 14.509], [6.883, 3.196, 5.76], [2.406, 4.874, 11.951], [4.418, 2.368, 16.741], [3.531, 8.483, 6.033], [3.492, 3.777, 11.418], [0.426, 2.668, 5.0], [3.687, 7.791, 11.95], [5.512, 3.273, 8.155], [0.095, 1.511, 7.988], [9.656, 6.615, 10.514], [7.548, 6.386, 12.102], [1.227, 5.055, 10.845], [9.931, 6.333, 13.159], [6.562, 4.777, 5.631], [2.894, 8.796, 12.935], [7.179, 0.003, 12.899], [8.838, 9.927, 9.057], [9.449, 0.382, 7.89], [4.343, 6.039, 5.955], [8.344, 2.953, 5.153], [6.041, 3.448, 13.803], [5.404, 2.906, 9.715], [5.299, 7.546, 12.259], [0.892, 5.282, 6.826], [4.426, 1.811, 5.913], [4.299, 2.592, 7.336], [5.72, 2.302, 5.065], [7.458, 1.84, 23.57], [0.526, 2.934, 19.871], [2.205, 0.697, 23.989], [0.455, 8.114, 19.916], [3.957, 1.847, 23.569], [2.202, 6.958, 20.026], [9.316, 0.319, 18.64], [2.202, 5.951, 23.997], [0.455, 3.1, 21.991], [9.205, 8.39, 23.939], [3.937, 4.808, 18.53], [7.575, 9.485, 18.303], [3.92, 3.165, 19.857], [5.71, 0.697, 23.993], [7.893, 7.973, 15.133], [2.183, 10.492, 16.647], [4.037, 9.837, 18.522], [7.487, 2.884, 19.87], [2.232, 1.768, 20.174], [0.452, 5.626, 22.182], [3.953, 7.101, 23.567], [2.209, 0.341, 18.715], [9.206, 9.758, 22.46], [5.926, 5.41, 18.243], [7.444, 8.089, 19.847], [5.815, 4.241, 20.252], [9.281, 5.564, 18.692], [9.51, 0.169, 16.463], [9.203, 5.949, 24.0], [0.454, 1.843, 23.57], [5.706, 9.762, 22.464], [9.265, 1.758, 20.088], [5.705, 5.953, 23.996], [0.529, 1.594, 18.2], [5.706, 6.333, 16.522], [2.192, 4.286, 20.314], [7.458, 0.375, 22.172], [5.704, 3.139, 23.944], [9.206, 3.135, 23.952], [2.204, 9.764, 22.461], [2.202, 8.392, 23.933], [0.454, 8.352, 21.98], [7.456, 7.098, 23.569], [0.454, 0.379, 22.174], [9.205, 4.508, 22.477], [7.464, 3.098, 21.991], [5.701, 8.393, 23.939], [5.092, 9.173, 14.813], [3.956, 8.353, 21.981], [0.473, 4.352, 18.421], [2.112, 5.694, 18.334], [0.448, 9.539, 18.472], [9.326, 5.799, 16.449], [5.89, 0.225, 18.561], [7.656, 6.757, 18.294], [7.46, 8.347, 21.983], [3.954, 5.625, 22.184], [5.802, 9.445, 20.307], [3.958, 0.379, 22.177], [5.705, 4.513, 22.474], [2.207, 3.138, 23.944], [3.312, 2.802, 15.623], [9.182, 4.257, 20.343], [5.574, 3.531, 16.952], [0.453, 7.1, 23.566], [9.23, 6.968, 20.225], [3.876, 8.162, 19.723], [9.204, 0.692, 23.99], [9.166, 9.514, 20.314], [7.457, 5.625, 22.183], [2.202, 4.511, 22.473], [3.957, 3.1, 21.987], [2.893, 8.43, 15.719], [0.294, 6.928, 18.227], [5.994, 7.071, 14.684], [1.963, 4.512, 13.486], [7.695, 2.705, 16.186], [3.143, 7.47, 17.747], [0.814, 1.351, 15.749], [2.196, 9.5, 20.323], [1.965, 5.205, 16.229], [9.406, 8.241, 16.454], [9.841, 2.993, 15.551], [3.257, 4.646, 14.96], [5.584, 0.217, 13.806], [0.676, 7.772, 15.465], [5.532, 6.992, 19.578], [4.902, 4.574, 14.093], [0.08, 5.298, 14.943], [5.674, 1.756, 19.835], [3.515, 2.112, 18.116], [3.672, 6.754, 14.81], [7.382, 4.078, 14.51], [7.637, 1.554, 18.172], [7.69, 4.168, 18.231]]}, "structure_after_r2SCAN": {"cell_angstrom": [10.5, 10.5, 29.0], "elements": "O O O O O Si Si O Si Si Si Si O O O O O O Si O O O Si O Si Si O Si Si O O O O O O Si O O O O Si O O O O Si Si Si O O O Si Si Si O O O O O O O Si O O O Si O O Si Si O O Hf Hf O Hf Hf O Hf O O O O O Hf O O O O Hf O O Hf Hf Hf Hf Hf O Hf O O Hf Hf O O O O O O O O Hf O O Hf O Hf O O O O O Hf O O Hf O O O O O Hf O O O O Hf O Hf O O O Hf O Ce O Ce O Ce O Ce O O Ce O Ga Ga O O O Ce O O O O O O", "tags": "11100010101011010011110001001100010111001110101101010011110111000111000021212112221112111112212111112221211122222222222121111112212221112112122211111111111111111111111", "positions_angstrom": [[7.926, 10.413, 10.285], [1.467, 7.595, 9.817], [8.919, 8.627, 12.049], [3.056, 2.138, 5.122], [9.836, 2.84, 7.415], [6.588, 8.017, 8.372], [9.159, 7.033, 11.986], [6.633, 6.939, 7.168], [2.816, 8.22, 9.179], [5.746, 5.693, 6.68], [5.187, 3.781, 11.02], [9.728, 3.36, 5.861], [10.296, 9.601, 9.827], [4.228, 0.689, 12.676], [7.892, 8.933, 8.217], [1.905, 0.152, 11.28], [4.562, 0.267, 6.29], [6.863, 2.815, 7.355], [6.316, 6.666, 11.201], [5.766, 1.146, 16.623], [6.234, 3.208, 12.096], [6.623, 7.459, 9.864], [1.737, 2.535, 5.956], [1.404, 1.349, 7.032], [3.181, 6.99, 6.535], [0.642, 6.189, 9.874], [0.522, 5.616, 8.364], [4.098, 9.515, 7.156], [8.44, 10.184, 11.837], [1.815, 0.506, 13.888], [2.936, 9.624, 8.308], [5.341, 8.984, 8.045], [10.031, 4.957, 5.986], [9.831, 0.592, 11.892], [1.696, 6.51, 6.134], [0.418, 0.375, 10.68], [3.808, 8.419, 10.433], [3.117, 6.405, 11.994], [3.284, 7.019, 8.17], [5.412, 4.876, 8.041], [2.763, 10.533, 12.672], [0.496, 1.59, 9.573], [5.581, 5.329, 10.782], [1.871, 3.975, 6.724], [6.213, 2.083, 14.402], [6.883, 3.196, 5.76], [2.529, 4.913, 11.918], [4.825, 2.5, 16.579], [3.531, 8.483, 6.033], [3.616, 3.818, 11.411], [0.426, 2.668, 5.0], [3.774, 7.841, 11.934], [5.512, 3.273, 8.155], [0.095, 1.511, 7.988], [9.696, 6.556, 10.515], [7.614, 6.418, 12.139], [1.326, 5.047, 10.834], [10.062, 6.421, 13.152], [6.562, 4.777, 5.631], [3.027, 8.888, 12.914], [7.311, 0.028, 12.892], [8.864, 9.912, 9.042], [9.449, 0.382, 7.89], [4.343, 6.039, 5.955], [8.344, 2.953, 5.153], [6.314, 3.541, 13.675], [5.435, 2.886, 9.701], [5.384, 7.588, 12.213], [0.892, 5.282, 6.826], [4.426, 1.811, 5.913], [4.299, 2.592, 7.336], [5.72, 2.302, 5.065], [7.909, 2.025, 23.404], [0.964, 3.09, 19.724], [2.656, 0.881, 23.824], [0.898, 8.276, 19.754], [4.408, 2.032, 23.404], [2.639, 7.117, 19.921], [9.759, 0.484, 18.508], [2.653, 6.135, 23.832], [0.906, 3.285, 21.825], [9.656, 8.575, 23.773], [4.372, 4.955, 18.395], [8.032, 9.628, 18.135], [4.366, 3.311, 19.698], [6.161, 0.881, 23.827], [8.144, 8.222, 15.046], [2.612, 10.649, 16.476], [4.477, 9.989, 18.369], [7.932, 3.062, 19.713], [2.678, 1.93, 20.022], [0.903, 5.81, 22.017], [4.404, 7.285, 23.402], [2.662, 0.497, 18.561], [9.656, 9.942, 22.295], [6.349, 5.575, 18.113], [7.874, 8.254, 19.705], [6.273, 4.414, 20.079], [9.704, 5.735, 18.534], [9.912, 0.365, 16.315], [9.654, 6.133, 23.835], [0.905, 2.028, 23.405], [6.157, 9.946, 22.299], [9.707, 1.928, 19.938], [6.156, 6.137, 23.831], [0.971, 1.742, 18.064], [6.068, 6.463, 16.385], [2.616, 4.456, 20.132], [7.908, 0.56, 22.007], [6.155, 3.323, 23.779], [9.657, 3.32, 23.787], [2.655, 9.949, 22.295], [2.653, 8.576, 23.768], [0.905, 8.536, 21.815], [7.906, 7.282, 23.404], [0.905, 0.563, 22.009], [9.656, 4.692, 22.312], [7.915, 3.283, 21.826], [6.152, 8.577, 23.774], [5.268, 9.31, 14.732], [4.407, 8.537, 21.816], [0.879, 4.487, 18.26], [2.529, 5.812, 18.269], [0.882, 9.685, 18.285], [9.622, 6.024, 16.322], [6.333, 0.377, 18.425], [8.048, 6.906, 18.178], [7.911, 8.532, 21.817], [4.405, 5.809, 22.019], [6.262, 9.629, 20.145], [4.409, 0.563, 22.011], [6.156, 4.697, 22.309], [2.658, 3.322, 23.779], [3.695, 2.956, 15.496], [9.602, 4.434, 20.175], [5.977, 3.665, 16.804], [0.904, 7.284, 23.401], [9.665, 7.151, 20.053], [4.302, 8.324, 19.594], [9.655, 0.876, 23.825], [9.616, 9.692, 20.148], [7.908, 5.809, 22.018], [2.653, 4.696, 22.308], [4.408, 3.285, 21.822], [3.173, 8.543, 15.672], [0.751, 7.058, 18.086], [6.277, 7.27, 14.552], [2.179, 4.549, 13.479], [8.026, 2.827, 16.056], [3.551, 7.618, 17.649], [1.201, 1.562, 15.663], [2.627, 9.671, 20.154], [2.352, 5.35, 16.152], [9.709, 8.451, 16.296], [10.188, 3.2, 15.518], [3.614, 4.816, 14.86], [5.713, 0.356, 13.724], [0.989, 7.907, 15.334], [5.956, 7.166, 19.45], [5.239, 4.73, 13.958], [0.436, 5.445, 14.902], [6.098, 1.931, 19.662], [3.938, 2.252, 17.958], [3.983, 6.868, 14.694], [7.72, 4.077, 14.324], [8.067, 1.7, 18.044], [8.118, 4.312, 18.042]]}, "run_times": ["melt and quench of 2 cells with the learned potential PET-MAD, 64 runs (167 atoms): 2,063 to 5,001 s each on 4 vCPUs (AMD EPYC, Intel Xeon).", "r²SCAN relaxation, 128 runs (167 atoms): 434 to 13,799 s each on 16 vCPUs (AMD EPYC, Intel Xeon).", "HSE06 single point, 4 runs (167 atoms): 563 to 1,136 s each on 16 vCPUs (AMD EPYC, Intel Xeon)."]}